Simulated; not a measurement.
{"formula": "CaAu6Zn4", "space_group": "P-6m2", "property": "plasma frequency and Fermi velocity", "method": {"name": "r²SCAN", "program": "The DFT code and BoltzTraP2 26.3.1", "known_error": "In our tests on 28 metals, its plasma frequencies missed the measured ones by 13% in the median and were mostly too high, most of all in the magnets Fe and FeSn, at 1.7 and 2.6 times the measured."}, "notes": ["BoltzTraP2 interpolated the bands from 3840 irreducible k-points. The sums over the Fermi surface are at 300 K, without spin–orbit coupling. The plasma frequency is Drude's, unscreened. All electrons are taken to have one mean free path λ, which isn't calculated. Correlations that make electrons heavier are left out."], "structure": {"cell": {"a": 7.479, "c": 4.071}, "sites": [["Ca", "1a", 0, 0, 0], ["Au", "3j", 0.5335, 0.4665, 0], ["Au", "3k", 0.1932, 0.8068, 0.5], ["Zn", "1c", "1/3", "2/3", 0], ["Zn", "3k", 0.7997, 0.2003, 0.5]], "relaxed_in": "r²SCAN", "starting_structure": "a calculated one from the Alexandria database"}, "values": {"plasma_frequency_eV": 5.61, "rms_fermi_velocity_1e5_m_per_s": 8.15, "resistivity_times_mean_free_path_1e-16_ohm_m2": 13.4, "lowest_plasma_frequency_eV": 5.61, "highest_plasma_frequency_eV": 5.62, "resistivity_times_mean_free_path_along_best_axis_1e-16_ohm_m2": 12.9, "resistivity_times_mean_free_path_along_worst_axis_1e-16_ohm_m2": 14.5}, "ground_state": {"method": "r²SCAN", "program": "dft", "energy_above_hull_meV_per_atom": 42, "magnetic_order": "none"}, "notes_on_the_results": {"notes": ["The plasma frequency is 5.62 eV in the ab plane and 5.61 along c, with a root mean square of 5.61. On their own k-mesh, these sums have 0.33 states per eV and atom at the Fermi level.", "The resistivity times λ is 12.9 × 10⁻¹⁶ Ω m² in the ab plane and 14.5 along c, with a harmonic mean of 13.4."]}, "run_times": {"this_property": ["r²SCAN single point with band energies (11 atoms, 270 k-points, bands at 56 k-points): 38 s on 4 vCPUs (AMD EPYC).", "r²SCAN single point with band energies, 14 runs (11 atoms, 270 k-points): from 21 s (bands at 108 k-points) to 47 s (bands at 960 k-points) on 16 vCPUs (AMD EPYC), summing to 8.7 min.", "BoltzTraP2, band interpolation and Boltzmann transport, 5 runs (11 atoms, 7 bands): from 10 s (56 irreducible k-points) to 36 s (1,472 irreducible k-points) on 4 vCPUs (AMD EPYC), summing to 86 s.", "BoltzTraP2, band interpolation and Boltzmann transport (11 atoms, 7 bands, 3,840 irreducible k-points): 87 s on 32 vCPUs (Intel Xeon).", "Together these used 3.2 vCPU-hours."]}}